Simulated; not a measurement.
{"material": "amorphous Ti₆₁Al₃₉ oxide", "nominal_atomic_percent": {"Al": 13.9, "O": 64.35, "Ti": 21.75}, "how_its_cells_were_made": "The learned potential PET-MAD-S 1.6 cooled 6 melts of about 101 atoms (starting temperature 2800 to 3400 K) at 61 to 75 K/ps, with its pressure corrected to DFT's, to 45% of their starting temperature, and then to 300 K in a few ps. VASP, in r²SCAN+rVV10 without spin, then relaxed each glass's atoms and volume at 0 K. Springs kept the hot anions from pairing. So fast a quench leaves more disorder than a real glass has, and the composition may really crystallise or unmix.", "cell": "Number 6 of 6. One cell's values scatter about the glass's.", "atoms_in_the_cell": {"Al": 14, "O": 65, "Ti": 22}, "structure": {"method": "A learned potential's quench, last relaxed in r²SCAN+rVV10 by our DFT code.", "cubic_cell_side_angstrom": 10.367, "positions_angstrom": {"Al": [[3.76, 5.72, 3.28], [1.44, 1.18, 8.3], [10.13, 8.91, 7.47], [7.21, 4.76, 5.89], [10.26, 8.36, 0.26], [7.49, 9.71, 4.27], [5.79, 3.33, 3.92], [9.33, 7.01, 4.69], [7.74, 7.68, 6.62], [7.98, 0.33, 1.18], [5.1, 2.46, 8.95], [6.93, 3.37, 1.06], [4.04, 6.04, 0.44], [1.25, 4.78, 4.83]], "O": [[4.89, 10.09, 6.27], [1.69, 8.76, 0.73], [4.57, 7.29, 6.32], [5.86, 9.59, 3.5], [4.91, 4.79, 4.38], [5.67, 4.83, 6.86], [0.09, 5.96, 3.8], [1.12, 1.93, 10.05], [3.22, 9.36, 4.42], [0.36, 7.96, 8.91], [6.77, 8.56, 5.46], [6.79, 7.12, 7.99], [2.72, 6.06, 4.85], [9.32, 2.4, 6.59], [1.13, 9.09, 3.36], [3.08, 7.87, 8.89], [3.57, 3.4, 9.4], [9.2, 2.66, 9.16], [0.43, 5.09, 8.95], [2.07, 4.39, 3.18], [4.43, 2.18, 7.31], [0.26, 1.48, 2.19], [2.42, 1.51, 4.16], [2.95, 2.39, 1.64], [10.22, 0.53, 4.73], [8.11, 4.57, 7.43], [7.39, 3.41, 4.74], [4.43, 7.53, 3.42], [2.34, 5.68, 10.31], [6.57, 9.65, 0.96], [0.52, 3.99, 1.1], [0.13, 3.2, 4.27], [4.24, 7.78, 0.88], [8.01, 5.56, 9.8], [6.72, 1.66, 7.93], [2.09, 0.95, 6.58], [10.08, 6.8, 1.25], [8.4, 7.99, 10.22], [3.76, 9.99, 1.75], [7.82, 6.25, 5.28], [8.19, 2.11, 1.08], [7.54, 0.75, 5.44], [7.84, 4.68, 1.81], [4.48, 5.14, 1.8], [1.29, 2.99, 7.95], [4.98, 2.05, 4.84], [4.98, 1.34, 10.33], [8.22, 9.22, 7.69], [5.06, 6.03, 9.35], [5.36, 9.02, 9.01], [9.5, 7.66, 6.34], [6.9, 7.18, 1.98], [5.81, 2.65, 2.28], [2.32, 6.75, 2.38], [8.9, 8.56, 3.83], [0.23, 5.0, 6.26], [8.07, 0.3, 9.7], [8.19, 0.46, 3.01], [1.24, 8.93, 6.4], [6.26, 3.63, 9.77], [9.6, 9.76, 1.18], [2.67, 0.19, 9.1], [2.65, 3.81, 5.74], [2.8, 5.72, 7.58], [10.28, 0.29, 8.05]], "Ti": [[0.92, 5.66, 2.13], [5.66, 8.43, 1.99], [5.92, 1.16, 6.29], [8.59, 1.28, 8.21], [1.63, 10.08, 5.19], [3.19, 9.29, 10.17], [1.67, 6.52, 8.74], [3.29, 2.17, 5.85], [1.9, 3.71, 9.64], [4.93, 8.66, 5.01], [2.8, 8.58, 2.66], [4.82, 7.5, 8.19], [8.21, 6.28, 1.07], [3.89, 5.38, 6.1], [7.26, 9.0, 9.29], [6.73, 5.16, 8.65], [9.11, 2.12, 4.88], [9.94, 10.01, 3.01], [1.6, 2.53, 2.96], [10.02, 4.06, 7.61], [10.03, 2.46, 0.64], [4.43, 1.42, 1.6]]}}, "density": {"method": "The volume that VASP's r²SCAN+rVV10 gave after the learned potential's quench.", "known_error": "It was 4% from the measured density (root mean square) in 45 oxide glasses and dense films.", "g_per_cm3": 3.68}, "thermal_conductivity": {"method": "Calculated by the harmonic theory of Allen and Feldman, in r²SCAN+rVV10 without spin, by our plane-wave PAW DFT code. That relaxed the cell's atoms again at its volume, to 0.003 eV/Å, and found its force constants by perturbation theory, at 500 eV and Γ. They were interpolated to 4×4×4 wavevectors, with the long-ranged forces of the Born charges. A mode's diffusivity sums its couplings to the others by the heat flux, and we gave that sum's delta function a Gaussian's standard deviation of 1.3 meV, which is four spacings of the lower half of the modes. The modes have Bose–Einstein statistics, and the structure is frozen at every temperature. Anharmonicity, the long free paths of sound waves, any electrons' heat and a film's interfaces are left out.", "known_error": "It usually reads low, and it failed its check on films. For about 55 bulk oxide glasses at room temperature, it gave a median 0.8 of the measured value, and 0.65 to 1.1 for eight in ten. About a quarter of those were measured as diffusivities, which we multiplied by our own heat capacities. For 19 oxide and nitride films the median was 0.8 too, but that range was 0.5 to 1.6, and it predicted the changes between one laboratory's films no better than assuming none. In–Zn and In–Ga–Zn oxides read 0.45 to 0.75, and no oxide of Hf or Zr could be checked. Other temperatures are nearly unchecked, and the cold values can be much lower still, as Si₃N₄'s was at 100 K.", "cautions": ["Some of these results are doubtful; see the notes after them."], "at_300_k_w_per_m_k": 1.3, "along_x_y_and_z_at_300_k_w_per_m_k": [1.34, 1.19, 1.37], "by_temperature_w_per_m_k": {"100 K": 0.538, "150 K": 0.823, "200 K": 1.03, "250 K": 1.19, "300 K": 1.3, "400 K": 1.44, "500 K": 1.52, "600 K": 1.58}, "notes_on_the_results": {"cautions": ["In this cell, halving or doubling the Gaussian changes the value at 100 K by 10%."]}}, "dielectric_response": {"method": "Perturbation theory in r²SCAN+rVV10 by our DFT code, on a shifted 2×2×2 mesh, with the ions' part from the harmonic modes at Γ. One soft mode can dominate that part in a cell.", "known_error": "These weren't themselves checked against measurements. In 356 oxide cells both constants were a median 2% above those of a method in VASP, whose static constant erred by about 25% against measured oxides. That one was 1.6 to 1.8 times too high for five of nine films with much La or Zr, and only 0.4 to 0.6 of the four highest measured constants, those of Nb₂O₅, SrTa₂O₆, LaLuO₃ and a bismuth borate.", "electronic_dielectric_constant": 4.48, "static_dielectric_constant": 17.8, "mean_born_charges_e": {"Al": 3.19, "O": -2.32, "Ti": 4.82}}, "run_times": ["r²SCAN+rVV10 relaxation, perturbation theory with a field and Allen–Feldman sums in our DFT code (101 atoms): 456 s on 16 vCPUs (AMD EPYC)."]}